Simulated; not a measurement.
{"formula": "Sr2Ni3RhSb4", "space_group": "P-4m2", "property": "optical response and colour of a metal", "method": {"name": "r²SCAN", "program": "dft", "known_error": "In our tests on 21 metals, its reflectance near 633 nm missed the measured one by 4 percentage points in the median, but by 19 to 28 in copper, TiN and AuAl₂, and in an earlier test by 38 in VN."}, "notes": ["The spectrum is that of independent particles, without local fields or spin–orbit coupling. The free electrons' damping isn't calculated, but taken as 0.1 eV. The transitions between bands are smeared by 0.1 eV, and their lifetimes, which would smooth peaks and dips, are left out.", "A reflectance is a flat surface's at normal incidence, and the colour is that of its mirror reflection in daylight. They and ε are means over polarisations. The film is free-standing and has that mean ε, and the sunlight is AM1.5G. The sphere is far smaller than the wavelength, and a value for a range is a mean over photon energy.", "The lowest plasmon is taken as the first energy at which ε₁ rises through zero with an ε₂ under 2, or under 5 if that zero is sharp. The strongest peak of energy loss can lie far higher. Over 8 eV ε₁ often grazes zero, so the plasmon can be many eV wide, and another zero could have counted. Its energy hasn't been tested against measurement."], "values": {"unscreened_plasma_energy_of_free_electrons_eV": 3.83, "least_unscreened_plasma_energy_over_polarisations_eV": 2.12, "polarisation_of_plasmon_and_onset": "across c", "lowest_plasmon_eV": 14.33, "interband_onset_eV": null, "reflectance_percent": {"450 nm": 35, "550 nm": 42, "633 nm": 50, "650 nm": 51}, "permittivity_at_633_nm": {"ε1": -2.6, "ε2": 11}, "interband_ε2": {"0.5 eV": 51, "0.75 eV": 43, "1 eV": 27, "1.25 eV": 20, "1.5 eV": 13, "2 eV": 10, "3 eV": 7.4, "5 eV": 7.3}, "plasmonic_quality_−ε1/ε2_at_633_nm": 0.25, "colour_CIELAB": {"L*": 71, "a*": 5, "b*": 8, "C*": 9}, "sunlight_absorbed_by_an_opaque_piece_percent": 44, "daylight_through_a_10_nm_film_percent": 43, "width_of_hyperbolic_range_eV": 0.0, "absorption_of_a_small_sphere_in_water_um2_per_um3": {"400 to 700 nm": 24, "700 to 1350 nm": 7.9}, "mean_interband_ε2_from_800_to_2500_nm": 30}, "structure": {"cell": {"a": 4.537, "c": 10.212}, "sites": [["Sr", "2g", 0, 0.5, 0.2454], ["Ni", "1a", 0, 0, 0], ["Ni", "2g", 0, 0.5, 0.6201], ["Rh", "1b", 0.5, 0.5, 0], ["Sb", "1c", 0.5, 0.5, 0.5], ["Sb", "1d", 0, 0, 0.5], ["Sb", "2g", 0, 0.5, 0.8717]], "relaxed_in": "r²SCAN", "starting_structure": "a calculated one from the Alexandria database"}, "ground_state": {"method": "r²SCAN", "program": "dft", "energy_above_hull_meV_per_atom": 15, "magnetic_order": "none"}, "notes_on_the_results": {"notes": ["The free electrons' plasma energy is 3.83 eV (4.5 across c and 2.1 along c). The plasmon is given for light polarised across c, where the crystal conducts best. That polarisation's ε₁ first rises through zero at 2.25 eV, but with an ε₂ of 11 that is too damped to count as a plasmon. The lowest zero that is sharp, or has little loss, is the plasmon at 14.33 eV.", "Up to 8 eV, the mean ε₂ of the transitions between bands has local peaks of 9.5 at 4.1 eV and 7.7 at 6.3 eV. For light polarised across c, the ε₂ of the transitions between bands is already over 1 at 0.3 eV, the lowest energy that is looked at, so no onset is given. A clear window, in which it stays under 1 just above the plasmon, is looked for only where the plasmon lies under 5 eV.", "At 633 nm, depending on the polarisation, it reflects 48% across c and 53% along c, a contrast of 5 points.", "The absorption of a small sphere of it in water has no strong, clear peak between 0.5 and 5 eV, but rises to 62 μm² per μm³ by 5 eV. The sphere's plasmon needs ε₁ near −3.5 and a small ε₂.", "From 4.14 eV to 4.61 eV, ε₁ is negative for one polarisation and positive for another, and that is the widest of several such stretches. But to count as hyperbolic it has to be larger in size than ε₂ in both, and no such range is 0.05 eV wide. Within that stretch it comes nearest at 4.28 eV, where ε is −1.0 + 8.6i across c and 2.7 + 9.4i along c."]}, "run_times": {"this_property": ["r²SCAN single point with independent-particle optics (10 atoms, 294 k-points, 147-point k-mesh for the optics, 169 bands, k·p interpolation between the k-points): 2.2 min on 4 vCPUs (AMD EPYC)."]}}